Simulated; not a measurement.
{"formula": "Cs3SbBr7", "space_group": "P4/mbm", "property": "relaxed structure and formation energy", "method": {"name": "r²SCAN+rVV10", "program": "dft"}, "notes": ["A learned potential took the relaxation's first steps, and DFT finished it. No distortion of lower symmetry was looked for, except any that an order of spins or orbitals brings, so the crystal may be unstable against one.", "The values with spin–orbit coupling rest on a further run, with no atom moved and the spins started along c. All the others leave it out.", "The hull is built from a list of measured and predicted phases of these elements, in the same method. Most of those were relaxed by a learned potential and then loosely by DFT, which in a few left the potential's cell as it was.", "A label such as Cs1 counts that element's sites, in the structure's order.", "The formation energy is relative to bcc Cs, rhombohedral Sb and solid Br₂.", "Our list of phases has no other structure of this formula, so none was compared.", "Its gap is called direct or indirect in the zone of the magnetic cell, which is twice as large as the crystal's primitive cell and folds its bands.", "r²SCAN+rVV10 can choose the wrong magnetic order, or give one to a crystal that really has none."], "caution": "Some of these results are doubtful; see the notes after them.", "structure": {"cell": {"a": 10.641, "c": 7.573}, "sites": [["Cs", "2a", 0, 0, 0], ["Cs", "4h", 0.1738, 0.6738, 0.5], ["Sb", "2d", 0, 0.5, 0], ["Br", "2b", 0, 0, 0.5], ["Br", "4g", 0.1776, 0.6776, 0], ["Br", "8k", 0.3774, 0.8774, 0.2575]], "relaxed_in": "r²SCAN+rVV10", "before_relaxation": {"source": "a calculated one from the Alexandria database", "space_group": "P4/mbm", "cell": {"a": 11.041, "c": 7.705}, "sites": [["Cs", "2a", 0, 0, 0], ["Cs", "4h", 0.1751, 0.6751, 0.5], ["Sb", "2d", 0, 0.5, 0], ["Br", "2b", 0, 0, 0.5], ["Br", "4g", 0.1738, 0.6738, 0], ["Br", "8k", 0.3806, 0.8806, 0.2555]]}}, "values": {"formation_energy_eV_per_atom": -1.399, "energy_above_hull_meV_per_atom": 60, "cohesive_energy_eV_per_atom": 2.81, "band_gap_eV": 0.21, "gap_is_direct": false, "least_direct_gap_eV": 0.23, "density_g_per_cm3": 4.18, "volume_Å3_per_atom": 38.98, "magnetic_order": "antiferromagnetic", "kind_of_order_is_decided_in_this_method": true, "net_moment_μB_per_formula_unit": 0.0, "formation_energy_with_spin_orbit_eV_per_atom": -1.395, "band_gap_with_spin_orbit_eV": 0.21, "dimensions_of_bonding": 3, "is_polar": false, "nearest_neighbours_Å": {"Sb–Br": 2.67, "Cs–Br": 3.57}, "neighbours": {"Cs1": "6 Br (2 at 3.79 and 4 at 3.92 Å) [CsBr₆ octahedron; 8 more Br at 4.65 Å]", "Cs2": "10 Br at 3.57 to 3.93 Å", "Sb": "6 Br (2 at 2.67 and 4 at 2.69 Å) [SbBr₆ octahedron, angles 87 to 93°]", "Br1": "6 Cs (2 at 3.79 and 4 at 3.93 Å)", "Br2": "1 Sb at 2.67 Å and 4 Cs (2 at 3.79 and 2 at 3.92 Å)", "Br3": "1 Sb at 2.69 Å and 3 Cs (1 at 3.57 and 2 at 3.69 Å)"}, "lowest_mixture_of_other_formulas": [{"formula": "Cs2SbBr6", "space_group": "Fm-3m", "share_of_atoms": 0.818, "formation_energy_eV_per_atom": -1.326, "structure_is_from": "the Materials Project"}, {"formula": "CsBr", "space_group": "Pm-3m", "share_of_atoms": 0.182, "formation_energy_eV_per_atom": -2.06, "structure_is_from": "the Materials Project"}], "energy_above_that_mixture_meV_per_atom": 60}, "notes_on_the_results": {"notes": ["The relaxed crystal is itself among the listed phases, one from Alexandria.", "Spin–orbit coupling changes the gap by at most a third, and on average narrows the direct gaps by under a third of the least one, so the bands are taken not to be inverted by it. Its band edges weren't searched for again with spin–orbit coupling, so its gap with that may be too wide.", "In r²SCAN+rVV10, a gap as narrow as this crystal's is often half the real one, or less.", "By the formula's charges, its Sb has a partly filled s shell, so in the real crystal those ions may split into two valences, and have no moments. In our tests the lowest forms of BaBiO₃, SrBiO₃ and BiO₂ had two Bi sites and no moments."], "on_the_method": {"known_error": "On compounds with a large volume per atom in our tests, it missed measured formation enthalpies by 0.06 eV per atom and volumes by 1.7% on average. Its competing phases and elements may have used any of our builds. Put on one zero, their energies agreed within 0.13 meV per atom in nine of ten, but about one magnetic run in fifty ended in another state."}}, "run_times": {"relaxation_and_ground_state": ["The learned potential PET-MAD, first guess at the structure, which DFT may not use (22 atoms): 10 s on 4 vCPUs (AMD EPYC).", "r²SCAN+rVV10 single point, 7 runs (spin-polarised): from 12 s (22 atoms, 24 k-points, light settings) to 22 s (44 atoms, 18 k-points, light settings) on 16 vCPUs (Intel Xeon), summing to 2.0 min.", "r²SCAN+rVV10 single point, 2 runs (22 atoms, light settings): 23 s (24 k-points) and 25 s (36 k-points) on 4 vCPUs (Intel Xeon).", "r²SCAN+rVV10 relaxation, 5 runs: from 19 s (22 atoms, 128 k-points, 2 steps) to 97 s (44 atoms, 64 k-points, spin-polarised, 6 steps) on 16 vCPUs, summing to 3.9 min.", "r²SCAN+rVV10 single point with band energies, 4 runs (44 atoms, spin-polarised): from 38 s (8 k-points, bands at 10 k-points) to 4.6 min (64 k-points, bands at 6 k-points) on 16 vCPUs (Intel Xeon), summing to 7.6 min.", "r²SCAN+rVV10+SOC single point with band energies (44 atoms, 8 k-points, bands at 10 k-points): 2.1 min on 16 vCPUs (Intel Xeon).", "Together these used 4.2 vCPU-hours."]}}